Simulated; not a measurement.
{"formula": "ZrTiSbAs", "space_group": "P-6m2", "property": "optical response and colour of a metal", "method": {"name": "r²SCAN", "program": "dft", "known_error": "In our tests on 21 metals, its reflectance near 633 nm missed the measured one by 4 percentage points in the median, but by 19 to 28 in copper, TiN and AuAl₂, and in an earlier test by 38 in VN."}, "notes": ["The spectrum is that of independent particles, without local fields or spin–orbit coupling. The free electrons' damping isn't calculated, but taken as 0.1 eV. The transitions between bands are smeared by 0.1 eV, and their lifetimes, which would smooth peaks and dips, are left out.", "A reflectance is a flat surface's at normal incidence, and the colour is that of its mirror reflection in daylight. They and ε are means over polarisations. The film is free-standing and has that mean ε, and the sunlight is AM1.5G. The sphere is far smaller than the wavelength, and a value for a range is a mean over photon energy.", "The lowest plasmon is taken as the first energy at which ε₁ rises through zero with an ε₂ under 2, or under 5 if that zero is sharp. The strongest peak of energy loss can lie far higher. Over 8 eV ε₁ often grazes zero, so the plasmon can be many eV wide, and another zero could have counted. Its energy hasn't been tested against measurement."], "values": {"unscreened_plasma_energy_of_free_electrons_eV": 2.13, "least_unscreened_plasma_energy_over_polarisations_eV": 1.75, "polarisation_of_plasmon_and_onset": "across c", "lowest_plasmon_eV": 17.96, "interband_onset_eV": null, "reflectance_percent": {"450 nm": 47, "550 nm": 49, "633 nm": 48, "650 nm": 48}, "permittivity_at_633_nm": {"ε1": 5.0, "ε2": 19}, "interband_ε2": {"0.5 eV": 53, "0.75 eV": 40, "1 eV": 32, "1.25 eV": 25, "1.5 eV": 20, "2 eV": 18, "3 eV": 16, "5 eV": 9.2}, "colour_CIELAB": {"L*": 75, "a*": 0, "b*": 1, "C*": 1}, "sunlight_absorbed_by_an_opaque_piece_percent": 48, "daylight_through_a_10_nm_film_percent": 27, "width_of_hyperbolic_range_eV": 0.0, "absorption_of_a_small_sphere_in_water_um2_per_um3": {"400 to 700 nm": 13, "700 to 1350 nm": 5.7}, "mean_interband_ε2_from_800_to_2500_nm": 33}, "structure": {"cell": {"a": 3.844, "c": 12.968}, "sites": [["Zr", "2g", 0, 0, 0.3507], ["Ti", "2h", "1/3", "2/3", 0.1367], ["Sb", "1a", 0, 0, 0], ["Sb", "1d", "1/3", "2/3", 0.5], ["As", "2i", "2/3", "1/3", 0.2344]], "relaxed_in": "r²SCAN", "starting_structure": "a calculated one from the Open Quantum Materials Database"}, "ground_state": {"method": "r²SCAN", "program": "dft", "energy_above_hull_meV_per_atom": 7, "magnetic_order": "none"}, "notes_on_the_results": {"notes": ["The free electrons' plasma energy is 2.13 eV (2.3 across c and 1.8 along c). The plasmon is given for light polarised across c, where the crystal conducts best. That polarisation's ε₁ first rises through zero at 0.56 eV, but with an ε₂ of 50 that is too damped to count as a plasmon. The lowest zero that is sharp, or has little loss, is the plasmon at 17.96 eV.", "For light polarised across c, the ε₂ of the transitions between bands is already over 1 at 0.3 eV, the lowest energy that is looked at, so no onset is given. A clear window, in which it stays under 1 just above the plasmon, is looked for only where the plasmon lies under 5 eV.", "At 633 nm, by axis, ε is 7.5 + 15i across c and 0.12 + 26i along c. Depending on the polarisation, it reflects 43% across c and 58% along c, a contrast of 15 points.", "The absorption of a small sphere of it in water has no strong, clear peak between 0.5 and 5 eV, but rises to 50 μm² per μm³ by 5 eV. The sphere's plasmon needs ε₁ near −3.5 and a small ε₂.", "From 1.97 eV to 2.72 eV, ε₁ is negative for one polarisation and positive for another, and that is the widest of several such stretches. But to count as hyperbolic it has to be larger in size than ε₂ in both, and no such range is 0.05 eV wide. Within that stretch it comes nearest at 2.40 eV, where ε is 8.5 + 14i across c and −5.5 + 15i along c."]}, "run_times": {"this_property": ["r²SCAN single point with independent-particle optics (8 atoms, 484 k-points, 124 bands, k·p interpolation between the k-points): 97 s on 4 vCPUs (AMD EPYC)."]}}